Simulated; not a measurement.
{"material": "amorphous Si₈₃Sr₁₇ oxynitride with 63% N", "family": "silicate glasses and oxynitrides", "design": {"base": "Si", "second": "Sr", "second_percent": 17, "third": null, "third_percent": 0, "fourth": null, "fourth_percent": 0, "nitrogen": 63}, "nominal_atomic_percent": {"N": 36.66, "O": 21.53, "Si": 34.7, "Sr": 7.11}, "method": "One cell of this glass, which learned potentials quenched from the melt and DFT then relaxed. One cell's values scatter about the glass's. Springs kept the hot anions from pairing. So fast a quench leaves more disorder than a real glass has, and the composition may really crystallise or unmix. VASP then calculated the cells in r²SCAN+rVV10 at one k-point, without spin. A cell counts as relaxed if no force is over 0.15 eV/Å. A learned potential proposes how the ions follow a strain or a field, and directions in which it slides are pinned. That can leave one cell's modulus a fifth too high. The moduli are Voigt's averages, an upper bound. Neighbours are counted within 1.32 times the cation's usual distance to its three nearest anions, and their means are over the cations. The mean bond length averages each kind of bond's median. The formation energy is from the elements' crystals and molecules, whose runs had their own cutoff and k-meshes, with no correction. The electrons' responses are plain r²SCAN's. The spectrum is of independent electrons on a finer mesh, with the empty bands raised by HSE06's shift. Tauc's line is fitted where α is 30,000 to 200,000 per cm, and no gap is given where it ends well below the cells' lowest transitions. The index is at 633 nm, from ε∞ in a finite field, with that spectrum's dispersion.", "check_against_measurements": {"summary": "Against measurements on dense films and bulk glasses of oxides and oxynitrides, this method's mean error, and its root-mean-square error in a change, were: density 1% low and 5% (45 cases); Young's modulus 18% low and 21% (29 cases); index 1% high and 3% (34 cases); dielectric constant κ 3% low and 37% (76 cases); Tauc gap 13% low and 23% (31 cases, and 1 with no value). Over amorphous materials of all sorts, they were 1% high and 2% for 50 bond lengths, and 1% high and 13% for 53 coordination numbers. No formation energy or thermal conductivity was compared.", "properties": {"density": {"bar": "met", "least_change_taken_as_resolved": "12%"}, "Young's modulus": {"bar": "missed, with an error in a change of 21% (23% among films), against a bar of 11% and 64% for predicting no change", "least_change_taken_as_resolved": "26%"}, "refractive index": {"bar": "missed, with an error in a change of 4.1% among films, against a bar of 3.5% and 19% for predicting no change", "least_change_taken_as_resolved": "7%"}, "dielectric constant κ": {"bar": "missed, with an error in a change of 37% (45% among films), against a bar of 15% and 90% for predicting no change", "least_change_taken_as_resolved": "45%"}, "Tauc gap": {"bar": "missed, with an error in a change of 23%, against a bar of 9% and 39% for predicting no change", "least_change_taken_as_resolved": "26%"}, "mean bond length": {"bar": "missed, with an error in a change of 2.7% among films, against a bar of 2% and 22% for predicting no change", "least_change_taken_as_resolved": "4%"}, "mean coordination number": {"bar": "missed, with an error in a change of 13% (15% among films), against a bar of 10% and 69% for predicting no change", "least_change_taken_as_resolved": "17%"}}}, "atoms_in_the_cell": {"N": 36, "O": 21, "Si": 34, "Sr": 7}, "density_g_per_cm3": 3.158, "youngs_modulus_gpa": 136.322, "mean_coordination": 4.415, "mean_bond_length_angstrom": 1.956, "formation_energy_ev_per_atom": -1.791, "bulk_modulus_gpa": 80.672, "shear_modulus_gpa": 55.945, "failures": [], "structure_from_the_learned_potential": {"cubic_cell_side_angstrom": 10.83, "positions_angstrom": {"N": [[0.993, 8.911, 10.057], [4.968, 7.79, 8.493], [0.928, 10.089, 7.77], [9.135, 3.329, 9.526], [4.467, 1.309, 7.497], [9.206, 1.545, 0.952], [1.715, 5.126, 1.841], [6.086, 5.833, 4.099], [6.915, 3.394, 0.191], [9.838, 4.312, 1.141], [8.915, 5.788, 3.114], [9.88, 9.657, 5.665], [8.647, 4.717, 6.914], [9.46, 8.698, 9.265], [5.607, 5.017, 9.291], [3.966, 7.34, 5.608], [7.183, 7.364, 2.409], [4.767, 8.956, 0.642], [3.595, 3.228, 0.81], [6.157, 0.867, 5.219], [10.403, 0.594, 9.86], [8.364, 7.143, 5.549], [4.108, 9.699, 6.136], [1.259, 3.772, 10.163], [1.932, 5.173, 7.614], [8.176, 3.03, 3.137], [2.342, 2.852, 3.542], [7.71, 5.7, 0.312], [5.035, 5.42, 1.326], [3.673, 9.958, 9.162], [0.393, 6.103, 10.05], [9.746, 7.6, 1.016], [7.612, 6.912, 8.406], [1.558, 8.803, 5.125], [0.967, 0.837, 5.396], [6.095, 5.881, 6.749]], "O": [[5.084, 1.254, 10.14], [4.486, 7.518, 2.85], [7.714, 9.319, 7.245], [8.015, 0.36, 3.212], [1.698, 5.221, 4.815], [2.667, 1.579, 9.585], [1.274, 1.611, 0.955], [9.501, 2.131, 7.278], [7.322, 9.236, 4.672], [6.606, 1.228, 1.424], [2.234, 2.969, 6.173], [2.511, 7.994, 7.793], [3.658, 1.137, 4.869], [3.274, 9.451, 3.277], [7.57, 1.129, 9.707], [10.713, 3.833, 3.648], [5.715, 10.039, 2.909], [6.709, 9.22, 9.711], [10.648, 10.31, 1.757], [4.105, 4.634, 5.707], [3.018, 5.707, 10.302]], "Si": [[3.221, 8.856, 4.873], [9.09, 3.525, 7.871], [7.841, 8.561, 8.672], [4.028, 8.246, 7.12], [10.546, 7.677, 10.35], [6.686, 10.604, 4.105], [2.188, 1.862, 4.886], [10.678, 9.899, 9.119], [8.532, 6.573, 1.565], [7.804, 6.164, 6.863], [8.431, 8.92, 5.816], [4.005, 0.81, 8.994], [6.127, 4.942, 0.038], [4.563, 9.055, 2.259], [1.785, 5.24, 9.278], [5.659, 6.481, 2.524], [1.473, 4.239, 3.398], [8.486, 4.193, 0.066], [8.033, 1.695, 2.199], [3.363, 4.888, 0.879], [4.673, 0.507, 6.032], [4.989, 8.955, 9.84], [6.44, 1.801, 10.722], [7.689, 6.593, 3.995], [2.494, 4.569, 6.154], [5.928, 6.379, 8.414], [9.353, 4.176, 2.83], [5.022, 6.016, 5.448], [9.074, 1.639, 10.058], [2.135, 9.236, 8.779], [0.672, 10.068, 5.884], [0.508, 4.855, 0.51], [10.754, 0.737, 0.831], [2.282, 2.551, 0.043]], "Sr": [[1.014, 1.886, 7.88], [0.946, 8.483, 2.545], [9.416, 1.471, 4.989], [0.46, 6.948, 6.363], [4.736, 2.54, 3.043], [7.845, 9.545, 1.157], [5.794, 3.352, 7.278]]}}, "structure_relaxed_by_dft": {"cubic_cell_side_angstrom": 10.819, "positions_angstrom": {"N": [[1.0, 8.901, 10.047], [4.981, 7.78, 8.488], [0.942, 10.07, 7.751], [9.126, 3.336, 9.511], [4.406, 1.33, 7.485], [9.192, 1.547, 0.951], [1.712, 5.129, 1.832], [6.072, 5.827, 4.101], [6.907, 3.392, 0.183], [9.825, 4.307, 1.141], [8.915, 5.8, 3.115], [9.868, 9.645, 5.66], [8.655, 4.699, 6.866], [9.465, 8.686, 9.246], [5.585, 5.015, 9.299], [3.97, 7.324, 5.612], [7.164, 7.364, 2.415], [4.782, 8.959, 0.649], [3.597, 3.231, 0.788], [6.147, 0.889, 5.235], [10.399, 0.594, 9.85], [8.339, 7.141, 5.546], [4.109, 9.689, 6.132], [1.255, 3.765, 10.151], [1.91, 5.157, 7.597], [8.167, 3.04, 3.145], [2.349, 2.863, 3.517], [7.693, 5.698, 0.324], [5.015, 5.418, 1.338], [3.688, 9.939, 9.142], [0.38, 6.094, 10.033], [9.733, 7.601, 1.014], [7.621, 6.887, 8.401], [1.554, 8.779, 5.12], [0.967, 0.827, 5.365], [6.092, 5.85, 6.753]], "O": [[5.089, 1.243, 10.119], [4.461, 7.51, 2.845], [7.707, 9.311, 7.248], [8.003, 0.373, 3.217], [1.697, 5.233, 4.8], [2.656, 1.549, 9.602], [1.264, 1.609, 0.97], [9.547, 2.13, 7.275], [7.309, 9.244, 4.675], [6.605, 1.227, 1.416], [2.2, 2.968, 6.137], [2.517, 7.968, 7.798], [3.652, 1.136, 4.85], [3.266, 9.449, 3.283], [7.573, 1.127, 9.687], [10.707, 3.828, 3.648], [5.705, 10.04, 2.917], [6.721, 9.186, 9.716], [10.621, 10.289, 1.757], [4.097, 4.611, 5.703], [3.01, 5.71, 10.283]], "Si": [[3.218, 8.84, 4.879], [9.121, 3.531, 7.853], [7.847, 8.537, 8.666], [4.038, 8.236, 7.12], [10.537, 7.673, 10.339], [6.674, 10.615, 4.115], [2.183, 1.862, 4.851], [10.681, 9.893, 9.104], [8.517, 6.582, 1.564], [7.8, 6.143, 6.855], [8.416, 8.912, 5.815], [3.996, 0.805, 8.991], [6.11, 4.938, 0.053], [4.555, 9.053, 2.267], [1.772, 5.233, 9.265], [5.646, 6.479, 2.531], [1.473, 4.247, 3.384], [8.474, 4.198, 0.061], [8.026, 1.705, 2.202], [3.349, 4.891, 0.876], [4.652, 0.516, 6.027], [4.999, 8.939, 9.834], [6.44, 1.8, 10.703], [7.676, 6.586, 3.993], [2.482, 4.563, 6.136], [5.929, 6.362, 8.415], [9.347, 4.186, 2.832], [5.017, 5.994, 5.456], [9.076, 1.647, 10.04], [2.143, 9.22, 8.772], [0.674, 10.052, 5.866], [0.498, 4.85, 0.508], [10.734, 0.732, 0.834], [2.27, 2.543, 0.051]], "Sr": [[1.065, 1.862, 7.856], [0.929, 8.462, 2.56], [9.416, 1.486, 4.984], [0.451, 6.956, 6.379], [4.732, 2.523, 3.001], [7.826, 9.561, 1.167], [5.793, 3.333, 7.308]]}}, "run_times": ["melt and quench on the learned potential PET-MAD-S 1.6 (with VASP's single points, to correct its pressure), 6 runs (98 atoms): 2,588 to 6,222 s each on 4 vCPUs (AMD EPYC, Intel Xeon).", "r²SCAN+rVV10 relaxation in VASP, 6 runs (98 atoms): 203 to 602 s each on 16 vCPUs (AMD EPYC).", "r²SCAN response to a field in VASP, 4 runs (98 atoms): 977 to 1,237 s each on 16 vCPUs (AMD EPYC, Intel Xeon).", "r²SCAN+rVV10 force constants in VASP, 4 runs (98 atoms): 437 to 804 s each on 16 vCPUs (AMD EPYC, Intel Xeon).", "r²SCAN+rVV10 elastic constants in VASP, 6 runs (98 atoms): 571 to 799 s each on 16 vCPUs (AMD EPYC, Intel Xeon).", "HSE06 levels in VASP, 4 runs (98 atoms): 126 to 181 s each on 16 vCPUs (AMD EPYC).", "r²SCAN optical spectrum in VASP, 4 runs (98 atoms): 369 to 666 s each on 16 vCPUs (AMD EPYC, Intel Xeon)."]}